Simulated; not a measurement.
{"formula": "LaRh5Ge2", "space_group": "Immm", "property": "plasma frequency and Fermi velocity", "method": {"name": "r²SCAN", "program": "The DFT code and BoltzTraP2 26.3.1", "known_error": "In our tests on 28 metals, its plasma frequencies missed the measured ones by 13% in the median and were mostly too high, most of all in the magnets Fe and FeSn, at 1.7 and 2.6 times the measured."}, "notes": ["BoltzTraP2 interpolated the bands from 645 irreducible k-points. The sums over the Fermi surface are at 300 K, without spin–orbit coupling. The plasma frequency is Drude's, unscreened. All electrons are taken to have one mean free path λ, which isn't calculated. Correlations that make electrons heavier are left out."], "values": {"plasma_frequency_eV": 3.76, "rms_fermi_velocity_1e5_m_per_s": 3.96, "resistivity_times_mean_free_path_1e-16_ohm_m2": 14.7, "lowest_plasma_frequency_eV": 3.48, "highest_plasma_frequency_eV": 4.18, "resistivity_times_mean_free_path_along_best_axis_1e-16_ohm_m2": 12.7, "resistivity_times_mean_free_path_along_worst_axis_1e-16_ohm_m2": 16.5}, "structure": {"cell": {"a": 3.927, "b": 6.892, "c": 9.913}, "sites": [["La", "2a", 0, 0, 0], ["Rh", "2d", 0.5, 0, 0.5], ["Rh", "8l", 0, 0.1959, 0.3558], ["Ge", "4j", 0.5, 0, 0.261]], "relaxed_in": "r²SCAN", "starting_structure": "a calculated one from the Alexandria database"}, "ground_state": {"method": "r²SCAN", "program": "dft", "energy_above_hull_meV_per_atom": 53, "magnetic_order": "none"}, "notes_on_the_results": {"notes": ["The plasma frequency is 4.18 eV along a, 3.58 along b and 3.48 along c, with a root mean square of 3.76. On their own k-mesh, these sums have 0.58 states per eV and atom at the Fermi level.", "The resistivity times λ is 12.7 × 10⁻¹⁶ Ω m² along a, 15.6 along b and 16.5 along c, with a harmonic mean of 14.7."]}, "run_times": {"this_property": ["r²SCAN single point with band energies (8 atoms, 320 k-points, bands at 98 k-points): 17 s on 4 vCPUs (AMD EPYC).", "r²SCAN single point with band energies, 4 runs (8 atoms, 320 k-points): from 11 s (bands at 268 k-points) to 18 s (bands at 645 k-points) on 16 vCPUs (AMD EPYC), summing to 55 s.", "BoltzTraP2, band interpolation and Boltzmann transport, 3 runs (8 atoms): from 5 s (6 bands, 98 irreducible k-points) to 8 s (7 bands, 645 irreducible k-points) on 4 vCPUs (AMD EPYC), summing to 18 s.", "Together these used 17 vCPU-minutes."]}}